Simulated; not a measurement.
{"material": "amorphous Ge₃₉As₂₉Te₃₂", "family": "selector and phase-change alloys", "design": {"base": "Ge", "second": "Te", "second_percent": 32, "third": "As", "third_percent": 29, "fourth": null, "fourth_percent": 0}, "nominal_atomic_percent": {"As": 29.0, "Ge": 39.0, "Te": 32.0}, "method": "One cell of this glass, which learned potentials quenched from the melt and DFT then relaxed. One cell's values scatter about the glass's. The melts were cooled under a load, which was chosen to bring six trial glasses near their measured densities. So fast a quench leaves more disorder than a real glass has, and the composition may really crystallise or unmix. VASP then calculated the cells in r²SCAN+rVV10 at one k-point, without spin. A cell counts as relaxed if no force is over 0.15 eV/Å. A learned potential proposes how the ions follow a strain or a field, and directions in which it slides are pinned. That can leave one cell's modulus a fifth too high. The moduli are Voigt's averages, an upper bound. Neighbours are counted within 0.4 Å of the sum of their covalent radii but not across four-membered rings, and their means are over the atoms. The mean bond length averages each kind of bond's median. The formation energy is from the elements' crystals and molecules, whose runs had their own cutoff and k-meshes, with no correction. The electrons' responses are plain r²SCAN's. The spectrum is of independent electrons on a finer mesh, with the empty bands raised by HSE06's shift. Tauc's line is fitted where α is 100,000 to 400,000 per cm. The index is at 1550 nm, from that spectrum alone. The index leaves out the defects' absorption, below the Tauc gap or under 0.25 eV in r²SCAN. A nearly gapless cell's index can be a fifth from the others'.", "check_against_measurements": {"summary": "Against measurements on chalcogenide films and glasses, this method's mean error, and its root-mean-square error in a change, were: density 3% low and 4% (32 cases, and 1 with no value); Young's modulus 14% low and 20% (32 cases); index 7% high and 11% (18 cases); dielectric constant κ 4% high and 24% (8 cases, and 2 with no value); Tauc gap 22% low and 29% (27 cases). Over amorphous materials of all sorts, they were 1% high and 2% for 50 bond lengths, and 1% high and 13% for 53 coordination numbers. Between like materials the Tauc gap did no better than predicting no change. There were too few cases to judge dielectric constant κ. No formation energy or thermal conductivity was compared.", "properties": {"density": {"bar": "met", "least_change_taken_as_resolved": "10%"}, "Young's modulus": {"bar": "missed, with an error in a change of 20%, against a bar of 13% and 44% for predicting no change", "least_change_taken_as_resolved": "22%"}, "refractive index": {"bar": "missed, with an error in a change of 11%, against a bar of 3.5% and 22% for predicting no change", "least_change_taken_as_resolved": "13%"}, "mean bond length": {"bar": "missed, with an error in a change of 2.7% among films, against a bar of 2% and 22% for predicting no change", "least_change_taken_as_resolved": "4%"}, "mean coordination number": {"bar": "missed, with an error in a change of 13% (15% among films), against a bar of 10% and 69% for predicting no change", "least_change_taken_as_resolved": "17%"}}, "failed": {"Tauc gap, between like materials": "an error in a change of 29%, against a bar of 9% and 24% for predicting no change"}}, "atoms_in_the_cell": {"As": 28, "Ge": 38, "Te": 31}, "density_g_per_cm3": 5.331, "youngs_modulus_gpa": 37.061, "mean_coordination": 3.093, "mean_bond_length_angstrom": 2.578, "formation_energy_ev_per_atom": 0.084, "refractive_index": 4.659, "tauc_gap_ev": 0.528, "bulk_modulus_gpa": 28.154, "shear_modulus_gpa": 14.47, "hse06_gap_between_levels_at_gamma_ev": 0.631, "failures": ["It gave no response to a field. The electrons didn't reach self-consistency."], "structure_from_the_learned_potential": {"cubic_cell_side_angstrom": 14.017, "positions_angstrom": {"As": [[8.817, 7.851, 2.478], [4.442, 11.434, 8.785], [12.005, 10.477, 6.737], [13.144, 0.945, 0.844], [10.117, 8.735, 4.417], [9.167, 7.208, 6.106], [8.056, 1.093, 12.414], [2.983, 12.319, 13.502], [10.438, 1.548, 12.198], [13.99, 5.469, 10.773], [9.334, 5.407, 2.622], [3.353, 5.72, 4.455], [9.441, 12.374, 0.183], [2.211, 4.09, 5.943], [13.343, 12.33, 7.792], [11.113, 12.274, 5.217], [0.966, 8.504, 13.742], [12.606, 0.017, 6.134], [10.668, 8.135, 9.61], [5.479, 1.687, 1.237], [1.994, 3.128, 13.543], [7.461, 11.13, 5.878], [12.462, 3.899, 11.964], [6.112, 12.541, 7.403], [7.825, 10.941, 2.551], [10.244, 10.305, 8.501], [10.656, 0.879, 9.842], [12.89, 9.028, 10.169]], "Ge": [[13.457, 7.536, 12.08], [4.478, 9.2, 7.837], [2.407, 13.261, 11.242], [7.416, 2.509, 10.473], [5.018, 2.607, 11.196], [12.052, 12.662, 2.903], [11.188, 11.005, 1.231], [10.476, 4.442, 8.613], [0.864, 3.539, 3.925], [0.302, 0.486, 10.871], [9.05, 13.025, 6.562], [11.364, 13.813, 13.628], [0.763, 8.709, 6.842], [5.67, 10.169, 3.55], [3.946, 2.201, 5.261], [7.68, 2.506, 0.401], [6.75, 13.353, 2.237], [7.682, 1.361, 8.16], [4.694, 8.796, 5.398], [13.96, 2.049, 12.753], [12.421, 13.14, 9.952], [10.913, 8.553, 1.351], [7.654, 3.238, 4.994], [11.805, 5.327, 1.892], [3.906, 1.568, 13.19], [6.663, 10.362, 0.473], [9.451, 11.195, 12.038], [11.067, 6.684, 7.661], [2.504, 10.046, 12.481], [0.698, 13.488, 4.865], [2.095, 4.857, 11.798], [11.8, 11.03, 11.168], [6.071, 10.625, 10.662], [12.122, 2.913, 9.711], [11.672, 2.825, 1.483], [8.385, 9.29, 7.259], [2.663, 6.827, 13.124], [4.598, 13.671, 5.691]], "Te": [[8.699, 4.835, 10.485], [3.583, 5.758, 1.258], [3.965, 4.668, 10.022], [1.837, 1.21, 3.172], [12.423, 7.853, 3.441], [7.499, 0.438, 4.758], [4.234, 0.483, 9.776], [5.881, 3.195, 7.112], [13.447, 6.323, 6.663], [8.162, 9.034, 12.78], [7.974, 5.116, 0.396], [5.597, 12.495, 13.213], [0.485, 2.168, 8.865], [13.107, 11.594, 13.392], [0.847, 5.414, 2.005], [2.567, 7.599, 8.503], [8.044, 12.381, 10.18], [2.25, 8.253, 4.531], [4.459, 8.341, 11.977], [12.293, 3.25, 4.134], [6.683, 8.281, 9.002], [9.42, 1.588, 2.143], [9.761, 2.655, 6.87], [1.605, 10.958, 10.195], [2.328, 12.818, 6.769], [11.254, 6.826, 13.407], [4.725, 8.951, 1.41], [4.326, 12.467, 3.309], [5.244, 3.403, 3.205], [0.346, 11.452, 3.31], [5.706, 6.404, 5.471]]}}, "structure_relaxed_by_dft": {"cubic_cell_side_angstrom": 14.002, "positions_angstrom": {"As": [[8.812, 7.909, 2.45], [4.484, 11.401, 8.77], [12.03, 10.488, 6.686], [13.116, 0.771, 0.754], [10.083, 8.785, 4.417], [9.152, 7.182, 6.061], [7.893, 1.17, 12.359], [2.988, 12.297, 13.46], [10.213, 1.815, 12.182], [13.989, 5.468, 10.767], [9.341, 5.428, 2.638], [3.349, 5.689, 4.4], [9.455, 12.251, 0.057], [2.245, 3.96, 5.917], [13.299, 12.342, 7.794], [11.065, 12.252, 5.166], [1.054, 8.465, 13.751], [12.555, 0.028, 6.123], [10.649, 8.153, 9.612], [5.407, 1.681, 1.32], [1.977, 3.075, 13.516], [7.418, 11.038, 5.821], [12.475, 3.924, 11.979], [6.116, 12.505, 7.359], [7.864, 10.962, 2.467], [10.234, 10.299, 8.449], [10.612, 0.879, 9.927], [12.909, 8.979, 10.137]], "Ge": [[13.487, 7.525, 12.09], [4.463, 9.151, 7.84], [2.44, 13.227, 11.169], [7.324, 2.646, 10.437], [4.964, 2.675, 11.19], [12.066, 12.629, 2.882], [11.279, 11.034, 1.128], [10.446, 4.446, 8.632], [0.875, 3.48, 3.89], [0.314, 0.467, 10.822], [8.972, 12.956, 6.479], [10.859, 0.24, 13.886], [0.724, 8.731, 6.9], [5.751, 10.229, 3.548], [4.004, 2.183, 5.275], [7.553, 2.534, 0.402], [6.729, 13.392, 2.197], [7.531, 1.333, 8.255], [4.629, 8.864, 5.371], [13.922, 2.008, 12.714], [12.399, 13.114, 9.999], [10.924, 8.598, 1.334], [7.717, 3.305, 5.133], [11.864, 5.362, 1.948], [3.902, 1.527, 13.167], [6.681, 10.378, 0.39], [9.536, 11.131, 11.905], [11.03, 6.692, 7.652], [2.55, 9.997, 12.444], [0.681, 13.471, 4.838], [2.085, 4.844, 11.819], [11.941, 10.996, 11.237], [6.125, 10.515, 10.582], [12.093, 2.916, 9.743], [11.856, 2.813, 1.595], [8.368, 9.241, 7.235], [2.754, 6.771, 13.154], [4.539, 13.645, 5.679]], "Te": [[8.646, 4.932, 10.481], [3.746, 5.661, 1.272], [3.934, 4.724, 10.02], [1.838, 1.161, 3.093], [12.395, 7.894, 3.462], [7.499, 0.516, 4.717], [4.292, 0.511, 9.729], [5.811, 3.225, 7.152], [13.421, 6.341, 6.709], [8.224, 8.996, 12.7], [7.821, 5.157, 0.518], [5.617, 12.507, 13.153], [0.42, 2.171, 8.798], [13.272, 11.419, 13.434], [0.865, 5.381, 2.004], [2.51, 7.548, 8.54], [8.069, 12.319, 10.082], [2.182, 8.236, 4.517], [4.529, 8.297, 11.965], [12.309, 3.208, 4.247], [6.71, 8.18, 8.981], [9.538, 1.418, 1.931], [9.7, 2.528, 7.018], [1.615, 10.906, 10.162], [2.284, 12.808, 6.797], [11.306, 6.773, 13.445], [4.743, 8.988, 1.397], [4.31, 12.478, 3.269], [5.263, 3.423, 3.276], [0.351, 11.377, 3.347], [5.643, 6.461, 5.483]]}}, "run_times": ["melt and quench on a learned NEP in LAMMPS, and an anneal on PET-MAD-S 1.6, 6 runs (97 to 103 atoms): 856 to 1,201 s each on 4 vCPUs (AMD EPYC).", "r²SCAN+rVV10 relaxation in VASP, 6 runs (97 to 103 atoms): 456 to 2,819 s each on 16 vCPUs (AMD EPYC, Intel Xeon).", "r²SCAN response to a field in VASP, 3 runs (97 to 103 atoms): 2,235 to 6,406 s each on 16 vCPUs (AMD EPYC, Intel Xeon).", "r²SCAN+rVV10 elastic constants in VASP, 6 runs (97 to 103 atoms): 969 to 1,915 s each on 16 vCPUs (AMD EPYC, Intel Xeon).", "HSE06 levels in VASP, 4 runs (97 to 103 atoms): 169 to 227 s each on 16 vCPUs (AMD EPYC, Intel Xeon).", "r²SCAN optical spectrum in VASP, 4 runs (97 to 103 atoms): 448 to 706 s each on 16 vCPUs (AMD EPYC, Intel Xeon).", "r²SCAN+rVV10 force constants in VASP, 2 runs (103 atoms): 400 to 671 s each on 16 vCPUs (AMD EPYC, Intel Xeon).", "r²SCAN response to a field in VASP, with no result: 7,959 s on 16 vCPUs (AMD EPYC)."]}